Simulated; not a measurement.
{"formula": "Gd2Si2O7", "space_group": "P2_1/c", "property": "band gap", "method": {"name": "HSE06, without phonons or spin–orbit coupling", "program": "dft"}, "notes": ["HSE06 with spin–orbit coupling isn't set up here for magnets.", "Coordinates of k are in the reciprocal axes of the conventional cell.", "The remaining notes are on the crystal's structure and ground state.", "A crystal with this formula and space group has been made, but this one began from another, predicted structure, and needn't have the same arrangement of atoms.", "r²SCAN can choose the wrong magnetic order, or give one to a crystal that really has none."], "caution": "The crystal's structure or ground state is in some doubt; see the notes after the results.", "values": {"band_gap_eV": 6.48, "gap_type": "indirect", "valence_top_at": "zone-boundary point k = (0.5, 0, 0)", "conduction_bottom_at": "Γ", "least_direct_gap_eV": 6.57, "least_direct_gap_at": "Γ", "band_gap_with_spin_orbit_eV": null}, "structure": {"cell": {"a": 4.71, "b": 11.03, "c": 5.668, "beta": 95.92}, "sites": [["Gd", "4e", 0.3861, 0.1499, 0.5933], ["Si", "4e", 0.1397, 0.6111, 0.3587], ["O", "2a", 0, 0, 0], ["O", "4e", 0.1177, 0.1999, 0.2468], ["O", "4e", 0.2922, 0.5526, 0.1379], ["O", "4e", 0.3741, 0.6815, 0.5389]], "relaxed_in": "r²SCAN", "starting_structure": "a calculated one from the Open Quantum Materials Database"}, "ground_state": {"method": "r²SCAN", "program": "dft", "energy_above_hull_meV_per_atom": 9, "band_gap_eV": 5.03, "magnetic_order": "antiferromagnetic"}, "notes_on_the_results": {"notes": ["The remaining notes are on the crystal's structure and ground state.", "The crystal lies 9 meV per atom above another structure of this formula, a measured one (COD 8103805) in space group P-1."], "on_the_method": {"known_error": "In our tests on 19 crystals other than halides to which it gave over 6 eV, HSE06 missed the measured gap, mostly an edge of absorption, by 0.65 eV on average, and was usually too narrow."}}, "run_times": {"this_property": ["HSE06 single point with band energies (22 atoms, 24 k-points, bands at 4 k-points, spin-polarised): 78 s on 16 vCPUs (AMD EPYC)."]}}